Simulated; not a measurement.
{"material": "amorphous Ge₃₇Se₅₇Te₆", "family": "selector and phase-change alloys", "design": {"base": "Se", "second": "Ge", "second_percent": 37, "third": "Te", "third_percent": 6, "fourth": null, "fourth_percent": 0}, "nominal_atomic_percent": {"Ge": 37.0, "Se": 57.0, "Te": 6.0}, "method": "One cell of this glass, which learned potentials quenched from the melt and DFT then relaxed. One cell's values scatter about the glass's. The melts were cooled under a load, which was chosen to bring six trial glasses near their measured densities. So fast a quench leaves more disorder than a real glass has, and the composition may really crystallise or unmix. VASP then calculated the cells in r²SCAN+rVV10 at one k-point, without spin. A cell counts as relaxed if no force is over 0.15 eV/Å. A learned potential proposes how the ions follow a strain or a field, and directions in which it slides are pinned. That can leave one cell's modulus a fifth too high. The moduli are Voigt's averages, an upper bound. Neighbours are counted within 0.4 Å of the sum of their covalent radii but not across four-membered rings, and their means are over the atoms. The mean bond length averages each kind of bond's median. The formation energy is from the elements' crystals and molecules, whose runs had their own cutoff and k-meshes, with no correction. The electrons' responses are plain r²SCAN's. The spectrum is of independent electrons on a finer mesh, with the empty bands raised by HSE06's shift. Tauc's line is fitted where α is 100,000 to 400,000 per cm. The index is at 1550 nm, from that spectrum alone. The index leaves out the defects' absorption, below the Tauc gap or under 0.25 eV in r²SCAN. A nearly gapless cell's index can be a fifth from the others'.", "check_against_measurements": {"summary": "Against measurements on chalcogenide films and glasses, this method's mean error, and its root-mean-square error in a change, were: density 3% low and 4% (32 cases, and 1 with no value); Young's modulus 14% low and 20% (32 cases); index 7% high and 11% (18 cases); dielectric constant κ 4% high and 24% (8 cases, and 2 with no value); Tauc gap 22% low and 29% (27 cases). Over amorphous materials of all sorts, they were 1% high and 2% for 50 bond lengths, and 1% high and 13% for 53 coordination numbers. Between like materials the Tauc gap did no better than predicting no change. There were too few cases to judge dielectric constant κ. No formation energy or thermal conductivity was compared.", "properties": {"density": {"bar": "met", "least_change_taken_as_resolved": "10%"}, "Young's modulus": {"bar": "missed, with an error in a change of 20%, against a bar of 13% and 44% for predicting no change", "least_change_taken_as_resolved": "22%"}, "refractive index": {"bar": "missed, with an error in a change of 11%, against a bar of 3.5% and 22% for predicting no change", "least_change_taken_as_resolved": "13%"}, "mean bond length": {"bar": "missed, with an error in a change of 2.7% among films, against a bar of 2% and 22% for predicting no change", "least_change_taken_as_resolved": "4%"}, "mean coordination number": {"bar": "missed, with an error in a change of 13% (15% among films), against a bar of 10% and 69% for predicting no change", "least_change_taken_as_resolved": "17%"}}, "failed": {"Tauc gap, between like materials": "an error in a change of 29%, against a bar of 9% and 24% for predicting no change"}}, "atoms_in_the_cell": {"Ge": 37, "Se": 57, "Te": 6}, "density_g_per_cm3": 4.444, "youngs_modulus_gpa": 18.769, "mean_coordination": 2.72, "mean_bond_length_angstrom": 2.417, "formation_energy_ev_per_atom": -0.164, "bulk_modulus_gpa": 15.114, "shear_modulus_gpa": 7.258, "failures": [], "structure_from_the_learned_potential": {"cubic_cell_side_angstrom": 14.307, "positions_angstrom": {"Ge": [[1.843, 3.168, 12.325], [3.729, 7.414, 12.187], [6.261, 4.888, 13.426], [8.193, 8.504, 4.796], [0.309, 1.095, 2.222], [13.296, 5.733, 12.97], [1.309, 7.191, 6.143], [8.377, 10.552, 14.212], [3.5, 9.304, 4.146], [7.234, 2.183, 7.492], [3.56, 1.816, 7.948], [7.849, 11.975, 12.212], [12.777, 2.16, 3.716], [7.157, 5.157, 5.478], [12.56, 10.566, 10.003], [12.402, 9.942, 0.334], [1.249, 9.988, 12.083], [9.129, 1.79, 4.907], [3.506, 7.612, 1.501], [12.926, 5.372, 5.8], [1.968, 12.622, 9.966], [9.644, 12.253, 1.237], [1.01, 0.389, 5.749], [1.443, 4.361, 4.034], [6.293, 0.057, 10.041], [6.573, 11.313, 2.854], [13.201, 1.679, 13.218], [11.666, 3.44, 10.456], [10.416, 7.374, 0.876], [4.527, 10.515, 10.478], [0.014, 1.483, 9.185], [9.037, 12.185, 8.954], [7.828, 0.516, 2.033], [10.632, 10.481, 7.029], [9.163, 4.913, 12.397], [12.711, 7.631, 8.409], [3.57, 3.774, 1.329]], "Se": [[10.385, 9.346, 13.38], [7.264, 6.388, 7.657], [9.002, 3.574, 6.574], [3.337, 2.079, 13.997], [13.963, 11.221, 13.33], [9.42, 0.163, 0.349], [0.243, 13.753, 7.912], [4.724, 7.371, 3.523], [11.132, 6.467, 7.162], [12.115, 8.176, 10.609], [0.791, 10.277, 9.793], [2.162, 9.475, 2.178], [10.978, 5.18, 13.937], [2.775, 5.385, 5.817], [11.071, 1.981, 12.254], [14.269, 3.618, 14.142], [2.112, 5.706, 1.053], [12.115, 2.1, 8.552], [0.411, 0.785, 11.498], [8.206, 2.67, 2.905], [4.026, 0.835, 10.064], [8.471, 12.796, 3.392], [0.013, 2.587, 5.618], [12.873, 7.844, 1.24], [0.616, 6.814, 8.385], [1.648, 3.129, 8.548], [11.136, 0.58, 4.66], [3.805, 11.709, 8.584], [8.962, 6.36, 4.264], [3.381, 0.409, 6.046], [13.86, 7.358, 4.637], [1.44, 7.756, 12.814], [0.396, 13.425, 3.883], [3.349, 2.83, 3.448], [9.176, 9.816, 8.742], [5.206, 3.452, 7.45], [10.649, 12.838, 7.366], [13.585, 4.697, 10.721], [10.097, 9.944, 4.817], [4.971, 8.304, 14.012], [9.804, 4.878, 10.117], [7.476, 0.394, 5.947], [12.912, 9.914, 7.452], [6.746, 12.647, 8.466], [2.445, 9.286, 6.249], [13.091, 14.306, 0.514], [3.214, 11.372, 12.335], [7.691, 6.709, 12.858], [9.726, 12.909, 11.064], [6.212, 13.725, 12.305], [5.64, 12.301, 0.897], [7.769, 3.091, 13.039], [5.5, 0.171, 1.77], [7.866, 1.794, 9.722], [4.018, 8.26, 10.005], [6.781, 10.11, 11.078], [5.74, 4.774, 1.414]], "Te": [[11.943, 11.632, 2.242], [4.303, 4.936, 11.703], [4.976, 11.378, 4.844], [7.643, 9.046, 2.277], [6.299, 8.474, 6.602], [11.524, 4.457, 3.679]]}}, "structure_relaxed_by_dft": {"cubic_cell_side_angstrom": 14.378, "positions_angstrom": {"Ge": [[1.806, 3.252, 12.386], [3.761, 7.484, 12.246], [6.311, 4.967, 13.497], [8.209, 8.566, 4.863], [0.313, 1.13, 2.268], [13.353, 5.822, 12.965], [1.299, 7.188, 6.169], [8.326, 10.602, 14.299], [3.522, 9.297, 4.151], [7.287, 2.196, 7.513], [3.592, 1.827, 7.955], [7.854, 12.127, 12.334], [12.846, 2.172, 3.745], [7.164, 5.252, 5.536], [12.635, 10.595, 10.037], [12.439, 10.001, 0.271], [1.238, 10.034, 12.105], [9.194, 1.788, 4.942], [3.55, 7.643, 1.48], [12.971, 5.347, 5.82], [1.946, 12.68, 10.02], [9.659, 12.273, 1.268], [1.029, 0.412, 5.761], [1.47, 4.386, 4.058], [6.308, 0.084, 10.085], [6.595, 11.343, 2.898], [13.272, 1.744, 13.301], [11.732, 3.412, 10.498], [10.506, 7.38, 0.876], [4.53, 10.606, 10.568], [0.084, 1.49, 9.25], [9.079, 12.241, 9.035], [7.822, 0.474, 2.072], [10.659, 10.491, 7.079], [9.223, 4.944, 12.419], [12.768, 7.62, 8.46], [3.571, 3.86, 1.317]], "Se": [[10.39, 9.397, 13.473], [7.377, 6.411, 7.736], [9.04, 3.599, 6.561], [3.311, 2.159, 14.059], [14.005, 11.283, 13.333], [9.402, 0.119, 0.367], [0.301, 13.819, 7.976], [4.709, 7.329, 3.523], [11.177, 6.517, 7.173], [12.197, 8.187, 10.668], [0.805, 10.304, 9.795], [2.25, 9.542, 2.139], [11.051, 5.171, 13.939], [2.794, 5.389, 5.879], [11.149, 1.952, 12.295], [14.298, 3.714, 14.2], [2.1, 5.775, 1.016], [12.233, 2.056, 8.612], [0.48, 0.87, 11.606], [8.162, 2.63, 2.966], [4.046, 0.854, 10.079], [8.488, 12.866, 3.421], [0.059, 2.618, 5.656], [12.965, 7.907, 1.148], [0.622, 6.839, 8.425], [1.69, 3.151, 8.59], [11.216, 0.602, 4.721], [3.823, 11.793, 8.66], [9.024, 6.43, 4.338], [3.399, 0.403, 6.055], [13.951, 7.321, 4.626], [1.446, 7.792, 12.83], [0.368, 13.497, 3.918], [3.421, 2.901, 3.442], [9.169, 9.856, 8.786], [5.242, 3.451, 7.404], [10.701, 12.85, 7.43], [13.635, 4.707, 10.74], [10.151, 9.988, 4.853], [5.032, 8.348, 14.061], [9.869, 4.864, 10.14], [7.652, 0.334, 6.066], [12.949, 9.913, 7.507], [6.792, 12.721, 8.534], [2.427, 9.296, 6.239], [13.137, 0.068, 0.527], [3.193, 11.423, 12.426], [7.77, 6.766, 12.888], [9.777, 12.939, 11.147], [6.215, 13.878, 12.364], [5.648, 12.295, 0.924], [7.808, 3.158, 13.115], [5.496, 0.111, 1.762], [7.878, 1.829, 9.768], [4.099, 8.327, 10.076], [6.785, 10.233, 11.202], [5.766, 4.825, 1.413]], "Te": [[12.02, 11.711, 2.176], [4.31, 4.98, 11.812], [5.041, 11.329, 4.928], [7.68, 9.07, 2.349], [6.281, 8.42, 6.646], [11.582, 4.461, 3.661]]}}, "run_times": ["melt and quench on a learned NEP in LAMMPS, and an anneal on PET-MAD-S 1.6, 6 runs (100 atoms): 1,077 to 1,268 s each on 4 vCPUs (AMD EPYC).", "r²SCAN+rVV10 relaxation in VASP, 6 runs (100 atoms): 302 to 1,131 s each on 16 vCPUs (AMD EPYC).", "r²SCAN response to a field in VASP, 4 runs (100 atoms): 936 to 2,833 s each on 16 vCPUs (AMD EPYC, Intel Xeon).", "r²SCAN+rVV10 force constants in VASP, 4 runs (100 atoms): 511 to 644 s each on 16 vCPUs (AMD EPYC).", "r²SCAN+rVV10 elastic constants in VASP, 6 runs (100 atoms): 714 to 2,853 s each on 16 vCPUs (AMD EPYC).", "HSE06 levels in VASP, 4 runs (100 atoms): 170 to 334 s each on 16 vCPUs (AMD EPYC, Intel Xeon).", "r²SCAN optical spectrum in VASP, 4 runs (100 atoms): 442 to 836 s each on 16 vCPUs (AMD EPYC)."]}